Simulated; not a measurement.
{"formula": "VRuP2", "space_group": "Pmc2_1", "property": "altermagnetism and spin splitting", "method": {"name": "r²SCAN", "program": "dft", "known_error": "Its classing of a given order agreed with a second analysis for all 137 antiferromagnets in our tests, so it is as sure as the calculated order and structure."}, "notes": ["In the calculated order, spins are opposed in all of the V–V pairs at 2.76 Å and in none of the Ru–Ru pairs at 2.82 Å. The real crystal's pattern can be another.", "The remaining notes are on the crystal's structure and ground state.", "r²SCAN can give a metal moments that are too large, or that the real one lacks, and can choose the wrong order."], "structure": {"cell": {"a": 3.212, "b": 6.17, "c": 5.43}, "sites": [["V", "2a", 0, 0.0402, 0], ["Ru", "2b", 0.5, 0.4392, 0.0089], ["P", "2a", 0, 0.3193, 0.3152], ["P", "2b", 0.5, 0.1849, 0.6899]], "relaxed_in": "r²SCAN", "starting_structure": "a calculated one, made by putting other elements into a structure from the Materials Project or the Crystallography Open Database and relaxing it with the learned potential PET-OMat"}, "values": {"is_altermagnet": false, "largest_spin_moment_within_a_sphere_μB": 0.65, "best_other_order_less_best_altermagnet_meV_per_magnetic_atom": -9.2}, "ground_state": {"method": "r²SCAN", "program": "dft", "energy_above_hull_meV_per_atom": 55, "magnetic_order": "antiferromagnetic"}, "notes_on_the_results": {"notes": ["It isn't an altermagnet, since a translation takes one spin's atoms to the other's, which makes the two spins' bands the same at every k-point. Of the orders that were searched, the best altermagnet lies 9.2 meV per V or Ru atom higher. That compares the best order of each sort on the structure and k-points of the search's rougher runs, and so leaves out what each gains by relaxing."]}}